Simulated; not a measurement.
{"formula": "AgInTeS", "space_group": "Cc", "property": "Seebeck coefficient against doping and temperature", "of": {"carriers": "electrons"}, "method": {"name": "Boltzmann equation at a constant relaxation time, on HSE06's bands with spin–orbit coupling, as our own script fitted them to its levels and r²SCAN's", "program": "The DFT code and BoltzTraP2 26.3.1", "known_error": "In our tests on 16 doped crystals with gaps under 1 eV in r²SCAN, it missed 66 measured coefficients by 20 μV/K in the median, and nine in ten by under 70."}, "notes": ["BoltzTraP2 interpolated the bands from 247 k-points that symmetry leaves distinct, and misses further points near the edges by about 1 meV.", "Each mass is that of one parabolic band with as many electrons and the same conductivity or Seebeck coefficient.", "The values without an axis are for grains of all orientations side by side. In so low a symmetry the axes are the conductivity's principal ones, which are found anew at each doping and temperature.", "While one sign of carrier conducts, the coefficient depends on how the relaxation time changes with energy, and not on its length. The second set of values has scattering in proportion to the density of states, which in doped crystals missed measurements by more, nearly always falling short, and sometimes had the wrong sign.", "The highest power factor is sought among the dopings of 10¹⁷ to 10²¹ per cm³ that give the coefficient the carriers' own sign, and leave the Fermi level within 0.5 eV of the gap.", "Doping only moves the Fermi level in the static crystal's bands, which is crude at 10²¹ per cm³. Phonon drag and polarons are left out, and whether the crystal can be so doped or so heated isn't calculated.", "The remaining notes are on the crystal's structure and ground state.", "r²SCAN+rVV10 puts Cu's and Ag's filled d levels too high, so such a compound's gap is typically 0.6 to 1.1 eV too narrow, and can close."], "caution": "Some of these results are doubtful; see the notes after them.", "structure": {"cell": {"a": 8.691, "b": 8.729, "c": 7.32, "beta": 124.99}, "sites": [["Ag", "4a", 0, 0.1568, 0], ["In", "4a", 0.0345, 0.3861, 0.5001], ["Te", "4a", 0.1433, 0.1172, 0.7469], ["S", "4a", 0.1464, 0.3856, 0.2531]], "relaxed_in": "r²SCAN+rVV10", "starting_structure": "a calculated one from the Open Quantum Materials Database"}, "values": {"net_doping_per_cm3": [1e+18, 1e+19, 1e+20, 1e+21], "seebeck_coefficient_microvolt_per_K": {"300 K": [-232, -82, -23, null], "600 K": [-322, -146, -46, null], "900 K": [-380, -195, -69, null]}, "seebeck_coefficient_with_scattering_by_density_of_states_microvolt_per_K": {"300 K": [-184, -45, -2, null], "600 K": [-265, -93, -6, null], "900 K": [-316, -132, -13, null]}, "seebeck_coefficient_by_axis_microvolt_per_K": {"best conducting": {"300 K": [-231, -81, -23, null], "600 K": [-322, -146, -46, null], "900 K": [-379, -194, -69, null]}, "second": {"300 K": [-231, -81, -23, null], "600 K": [-322, -146, -46, null], "900 K": [-379, -194, -69, null]}, "third": {"300 K": [-233, -82, -23, null], "600 K": [-324, -147, -46, null], "900 K": [-381, -196, -69, null]}}, "conductivity_over_relaxation_time_1e18_per_ohm_m_s": {"300 K": [0.2, 1.8, 12, null], "600 K": [0.19, 1.7, 12, null], "900 K": [0.17, 1.6, 11, null]}, "conductivity_over_relaxation_time_by_axis_1e18_per_ohm_m_s": {"best conducting": {"300 K": [0.22, 2.0, 13, null], "600 K": [0.2, 1.9, 13, null], "900 K": [0.18, 1.7, 12, null]}, "second": {"300 K": [0.2, 1.8, 12, null], "600 K": [0.19, 1.7, 12, null], "900 K": [0.17, 1.6, 11, null]}, "third": {"300 K": [0.19, 1.7, 11, null], "600 K": [0.17, 1.6, 11, null], "900 K": [0.16, 1.5, 11, null]}}, "undoped_seebeck_coefficient_microvolt_per_K": {"600 K": -665, "900 K": -472}, "undoped_seebeck_coefficient_with_scattering_by_density_of_states_microvolt_per_K": {"600 K": -920, "900 K": -613}, "undoped_seebeck_coefficient_by_axis_microvolt_per_K": {"best conducting": {"600 K": -532, "900 K": -388}, "second": {"600 K": -777, "900 K": -538}, "third": {"600 K": -720, "900 K": -508}}, "undoped_conductivity_over_relaxation_time_1e18_per_ohm_m_s": {"600 K": 7.3e-05, "900 K": 0.0053}, "undoped_conductivity_over_relaxation_time_by_axis_1e18_per_ohm_m_s": {"best conducting": {"600 K": 8.6e-05, "900 K": 0.0061}, "second": {"600 K": 6.9e-05, "900 K": 0.005}, "third": {"600 K": 6.6e-05, "900 K": 0.0048}}, "undoped_carriers_of_each_sign_per_cm3": {"600 K": 330000000000000.0, "900 K": 2.7e+16}, "fermi_level_above_the_conduction_band_bottom_eV": {"300 K": [0.0, 0.12, 0.45, null], "600 K": [-0.06, 0.1, 0.44, null], "900 K": [-0.15, 0.06, 0.42, null]}, "conductivity_mass_in_electron_masses": {"300 K": [0.14, 0.15, 0.23, null], "600 K": [0.15, 0.16, 0.24, null], "900 K": [0.17, 0.17, 0.25, null]}, "seebeck_mass_in_electron_masses": {"300 K": [0.13, 0.13, 0.16, null], "600 K": [0.13, 0.14, 0.17, null], "900 K": [0.14, 0.14, 0.17, null]}, "highest_power_factor_over_relaxation_time_1e10_W_per_m_K2_s": {"300 K": 1.4, "600 K": 3.7, "900 K": 6.6}, "doping_at_that_power_factor_per_cm3": {"300 K": 4e+18, "600 K": 1e+19, "900 K": 2e+19}, "seebeck_coefficient_at_that_power_factor_microvolt_per_K": {"300 K": -134, "600 K": -134, "900 K": -138}, "gap_of_these_bands_eV": 1.09}, "ground_state": {"method": "r²SCAN+rVV10", "program": "dft", "energy_above_hull_meV_per_atom": 34, "magnetic_order": "none"}, "notes_on_the_results": {"notes": ["The bands are r²SCAN's, corrected by a fit to HSE06's own levels at 42 k-points. Near the edges the fit misses a point that is left out of it by about 3 meV, on average.", "The bands have a gap of 1.09 eV, against a gap of 0.63 eV in r²SCAN with spin–orbit coupling.", "Within 0.3 eV of their bottom, the conduction bands have minima at Γ (one valley).", "The undoped values hang on the gap, and the coefficient above all on the assumption that electrons and holes have the same relaxation time. At 600 and 900 K they hold only for a perfect crystal, since a real one's defects can outnumber so few carriers. At 600 K the coefficient can be tens of μV/K off, since the sums count no state over 18 kT from the Fermi level. At 300 K the gap is too wide for the sums to give them.", "A null Seebeck coefficient at one doping is where the Fermi level would lie over 0.5 eV beyond the gap, which wasn't calculated."]}, "run_times": {"this_property": ["r²SCAN single point, 2 runs (8 atoms): 7 s (45 k-points) and 15 s (180 k-points) on 4 vCPUs (AMD EPYC).", "r²SCAN single point with band energies (8 atoms, 5×5×5 k-mesh, bands at 171 k-points): 21 s on 16 vCPUs (AMD EPYC).", "r²SCAN single point with band energies (8 atoms, 5×5×5 k-mesh, bands at 5 k-points): 23 s on 4 vCPUs (AMD EPYC).", "r²SCAN+SOC single point with band energies, 7 runs (8 atoms, 80 k-points): from 19 s (bands at 8 k-points) to 52 s (bands at 82 k-points) on 16 vCPUs (AMD EPYC), summing to 3.8 min.", "Gaussian-process model of a hybrid's correction to the bands, 3 runs: 1 to 2 s each on 4 vCPUs, summing to 4 s.", "HSE06+SOC single point with band energies, 2 runs (8 atoms, 16 k-points, light settings): 3.1 min (bands at 19 k-points) and 5.2 min (bands at 15 k-points) on 16 vCPUs (AMD EPYC).", "BoltzTraP2, band interpolation and Boltzmann transport (8 atoms, 10 bands, 247 irreducible k-points): 15 s on 4 vCPUs (Intel Xeon).", "BoltzTraP2, band interpolation and search for valleys (8 atoms, 10 bands, 247 irreducible k-points): 13 s on 4 vCPUs (Intel Xeon).", "Together these used 3.4 vCPU-hours."]}}